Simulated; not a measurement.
{"formula": "CdAl4Sb4S", "space_group": "R3m", "property": "point defect", "of": {"defect": "Cd vacancy"}, "method": {"name": "HSE06 supercell at one k-point, with the atoms held where r²SCAN+rVV10 left them after a search in PBEsol, and corrected for its size", "program": "VASP 6.6.1, with our DFT code for the band gap and the permittivities, and pydefect 0.10.1 for the correction"}, "notes": ["Charges from +4 to −2 were calculated, in a supercell of 70 atoms whose images lie 11.4 Å apart. There, at one mean-value k-point, away from Γ, VASP relaxed 19 defect structures with PBEsol, and then, with r²SCAN+rVV10, the best at each charge that the defect held. A relaxation stops, often at its first step in the second functional, once it is predicted to gain under 4 meV more in the first or 8 meV in the second, and that gain is counted. One that runs out of steps may have up to 50 meV left. The size correction (after Kumagai and Oba) uses a static permittivity of 11.3.", "At a charge of 0 or above, the vacancy's holes can bond the anions around it in many ways. So further starting structures brought those anions together, or moved one towards the empty site. The most promising new structures, if any, were also relaxed in r²SCAN+rVV10, and count where it finds them clearly lower. A still lower one isn't ruled out.", "The remaining notes are on the crystal's structure and ground state.", "Without spin–orbit coupling, a narrow gap in r²SCAN+rVV10 of a compound of Sb, Te, Hg or Tl can be too wide as well as too narrow.", "With spin–orbit coupling a gap in r²SCAN+rVV10 is usually too narrow, so it needn't be nearer the real one than the gap without."], "caution": "Some of these results are doubtful; see the notes after them.", "values": {"host_band_gap_eV": 1.34, "stable_charges": [0, -1, -2], "further_charges_may_be_stable": true, "transition_levels": [{"charges": "0/-1", "above_valence_band_eV": null, "below_conduction_band_eV": null}, {"charges": "-1/-2", "above_valence_band_eV": null, "below_conduction_band_eV": null}]}, "structure": {"cell": {"a": 4.325, "c": 52.529}, "sites": [["Cd", "3a", 0, 0, 0], ["Al", "3a", 0, 0, 0.1961], ["Al", "3a", 0, 0, 0.3936], ["Al", "3a", 0, 0, 0.5973], ["Al", "3a", 0, 0, 0.7948], ["Sb", "3a", 0, 0, 0.1452], ["Sb", "3a", 0, 0, 0.5465], ["Sb", "3a", 0, 0, 0.744], ["Sb", "3a", 0, 0, 0.9475], ["S", "3a", 0, 0, 0.3504]], "relaxed_in": "r²SCAN+rVV10", "starting_structure": "a calculated one, made by putting other elements into a structure from the Materials Project or the Crystallography Open Database and relaxing it with the learned potential PET-OMat"}, "ground_state": {"method": "r²SCAN+rVV10", "program": "our DFT code", "energy_above_hull_meV_per_atom": 16, "magnetic_order": "none"}, "notes_on_the_results": {"notes": ["VASP then ran HSE06 on four of the defect's structures and on the perfect cell, with the atoms held. Those are the states that were stable in r²SCAN or might become so, and the hybrid hasn't tested any other charge. The valence-band top is the perfect cell's highest level, moved by r²SCAN's step from its k-point to the true top, and the gap of 1.3 eV is HSE06's by our DFT code. These values leave out spin–orbit coupling, which narrows the ground state's gap by 0.20 eV.", "A carrier is widely spread in the hybrid. In so small a cell its exchange with itself and the size correction then make its level too deep, so that isn't settled. In our tests such acceptors came out 0.15 to 0.35 eV deeper than measured.", "As the Fermi level rises through the gap, the defect's charge goes from 0 to −1, then −2. (0/−1) isn't settled: at a charge of 0, a further hole may well be held like the one before it, but this method can't show by how much. (−1/−2) isn't settled, and came out 0.22 eV above the valence-band top and 1.13 eV below the conduction-band bottom. It isn't known whether the defect can turn positive.", "Counting from the valence-band top, the study from r²SCAN+rVV10's energies, in the same gap, has (0/−1) not settled; (−1/−2) at 0.12 eV.", "At a charge of −2, its 3 nearest S (at first 2.65 Å away) move about 0.05 Å outwards, and its nearest Sb (at first 2.76 Å away) moves about 0.4 Å inwards. At a charge of −1, with one unpaired electron and 63% of the atoms' spin on seven Sb, its 3 nearest S (at first 2.65 Å away) move about 0.05 Å outwards, and its nearest Sb (at first 2.76 Å away) moves about 0.45 Å inwards.", "At a charge of −1 a carrier has a wide orbital, which in so small a cell gains up to 0.07 eV too much by exchange with itself, so it may be bound that much less.", "These further numbers aren't settled. By HSE06's own states, at 0, −1 and −2, (0/−1) lies 0.03 eV inside the valence band. The energy of so spread a hole depends on the cell. At its one k-point, the perfect crystal's highest filled level lies 0.23 eV below the valence-band top, and the hole gains up to 0.07 eV by exchange with itself."], "on_the_method": {"known_error": "This sort of defect wasn't checked systematically, but donors' levels deeper than 0.1 eV were 0.3 eV from measured ones on average, and anion vacancies' 0.5 eV."}}, "run_times": {"this_property": ["Our DFT code, r²SCAN single point, 2 runs (10 atoms): 10 s (49 k-points) and 15 s (169 k-points) on 4 vCPUs (AMD EPYC).", "Our DFT code, r²SCAN single point with band energies, 2 runs (10 atoms, 49 k-points): 8 s (bands at 3 k-points) and 13 s (bands at 28 k-points) on 4 vCPUs (AMD EPYC).", "Our DFT code, HSE06 single point (10 atoms, 64 k-points): 55 s on 16 vCPUs (Intel Xeon).", "Our DFT code, r²SCAN single point with band energies (10 atoms, 100 k-points, bands at 4 k-points): 16 s on 4 vCPUs (Intel Xeon Platinum 8124M).", "Our DFT code, r²SCAN DFPT Γ-point phonons, permittivity and Born charges with their ground state (10 atoms, 100 k-points, 200-point k-mesh for the density and further k-points of its own for the field's response): 5.7 min on 4 vCPUs (Intel Xeon 6975P-C).", "pydefect, finite-size charge corrections, 25 runs: 1 to 4 s each on 4 vCPUs, summing to 57 s.", "Its runs, timed or not, include those on the perfect crystal, and the semilocal search for the defect's structures."]}}